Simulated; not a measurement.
{"formula": "HgIn2Te4", "space_group": "I-42m", "property": "relaxed structure and ground state", "method": {"name": "BLYP", "program": "dft", "in_general": "The crystal is relaxed with density functional theory in a plane-wave PAW code, using BLYP, a GGA functional, with spin. DFT starts from a learned potential's guess (PET-MAD or PET-OMat) where that lies near the starting structure, and from the starting structure too where the guess goes far. A few collinear magnetic orders are tried wherever a moment survives, and the relaxation keeps the starting symmetry unless such an order lowers it. All this is at 0 K, for perfectly ordered crystals, without zero-point energy, spin–orbit coupling, a Hubbard U or long-range dispersion forces.", "caveats": ["Spin–orbit coupling, which is left out, may narrow or close this gap. In our tests on 257 tellurides, pooled over methods from PBE and r²SCAN to hybrids and G₀W₀, it took 0.2 eV off the gap in the median, and up to 0.6.", "Two orderings of Hg and In have been reported. This is the one in I-42m, and the one in I-4 is calculated apart."]}, "structure": {"cell": {"a": 6.505, "c": 13.463}, "sites": [["Hg", "2a", 0, 0, 0], ["In", "4d", 0, 0.5, 0.25], ["Te", "8i", 0.2725, 0.2725, 0.1185]], "relaxed_in": "BLYP", "starting_structure": "a guess, made by ordering Hg and In as in a defect stannite, in the cell of an entry of the Crystallography Open Database", "before_relaxation": {"space_group": "I-42m", "cell": {"a": 6.186, "c": 12.37}, "sites": [["Hg", "2a", 0, 0, 0], ["In", "4d", 0, 0.5, 0.25], ["Te", "8i", 0.273, 0.273, 0.113]]}}, "values": {"volume_Å3_per_atom": 40.69, "density_g_per_cm3": 5.48, "formation_energy_eV_per_atom": -0.312, "band_gap_eV": 0.29, "least_direct_gap_eV": 0.29, "magnetic_order": "none"}, "notes_on_the_results": {"notes": ["Relaxed HgIn₂Te₄: space group I-42m, 7 atoms in the primitive cell, 40.69 Å³ per atom, 5.48 g/cm³", "Neighbours: Hg has 4 Te at 2.97 Å [HgTe₄ tetrahedron, angles 107 to 115°]. In has 4 Te at 2.91 Å [InTe₄ tetrahedron, angles 105 to 112°]. Te has 2 In at 2.91 Å and 1 Hg at 2.97 Å.", "Formation energy: −0.312 eV per atom, from solid Hg (space group R-3m), tetragonal In (space group I4/mmm) and trigonal Te (space group P3_121).", "Magnetism: no moments survive from a start with parallel spins.", "Band gap (BLYP): 0.29 eV, direct, at Γ. Spin–orbit coupling, which is left out, may narrow or close this gap. In our tests on 257 tellurides, pooled over methods from PBE and r²SCAN to hybrids and G₀W₀, it took 0.2 eV off the gap in the median, and up to 0.6."]}, "run_times": {"this_calculation": ["The learned potential PET-MAD, first guess at the structure, which DFT may not use (7 atoms): 16 s on 4 vCPUs (AMD EPYC).", "BLYP single point, 4 runs (7 atoms): from 6 s (75 k-points, spin-polarised, light settings) to 15 s (36 k-points, spin-polarised) on 4 vCPUs, summing to 38 s.", "BLYP relaxation, 2 runs (7 atoms): 13 s (147 k-points, 2 steps) and 50 s (75 k-points, 10 steps) on 4 vCPUs (AMD EPYC).", "BLYP single point with band energies, 3 runs (7 atoms, 75 k-points): from 4 s (bands at 3 k-points) to 16 s (bands at 61 k-points) on 4 vCPUs (AMD EPYC), summing to 24 s.", "Together these used 9.4 vCPU-minutes."]}}